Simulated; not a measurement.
{"formula": "C2H8ClN5O", "space_group": "P-1", "property": "Bader charges", "method": {"name": "r²SCAN+rVV10, with Bader's analysis of the density", "program": "our DFT code", "known_error": "In our tests on over 100 crystals, our DFT code's and VASP's mean charges of an element differed by 0.01 e in the median, and by about 0.3 e at most, in perchlorates, where our DFT code's match a calculation with all the electrons."}, "notes": ["Sites are numbered by element in the order of the structure's list, and are given only where an element's atoms differ by 0.05 e or more.", "A Bader charge is not an oxidation state: in a salt it's usually smaller, and in an alloy it also counts how the atoms share the space.", "Our own script averages the atoms' charges, and gives any maximum of the density on a bond between two like atoms of a non-metal or metalloid to those atoms.", "The remaining notes are on the crystal's structure and ground state.", "In a crystal of molecules, the gap in r²SCAN+rVV10 was typically 35 to 45% narrower than by G₀W₀ in our tests."], "values": {"mean_charges_e": {"C": 1.41, "H": 0.49, "O": -1.24, "N": -0.94, "Cl": -0.76}, "charges_of_unlike_sites_e": {"C1": 1.07, "C2": 1.74, "H1": 0.2, "H2": 0.6, "H3": 0.58, "H4": 0.6, "H5": 0.53, "H6": 0.5, "H7": 0.44, "H8": 0.45, "N1": -0.78, "N2": -0.92, "N3": -0.96, "N4": -1.36, "N5": -0.7}, "mean_basin_volumes_Å3": {"C": 6.5, "H": 2.9, "O": 19.7, "N": 13.7, "Cl": 31.9}}, "structure": {"cell": {"a": 6.109, "b": 6.054, "c": 8.733, "alpha": 82.52, "beta": 78.98, "gamma": 82.27}, "sites": [["C", "2i", 0.1267, 0.2143, 0.2111], ["C", "2i", 0.4224, 0.2471, 0.0249], ["H", "2i", 0.0257, 0.1964, 0.3272], ["H", "2i", 0.0432, 0.269, 0.6407], ["H", "2i", 0.2205, 0.2691, 0.8451], ["H", "2i", 0.247, 0.4034, 0.5989], ["H", "2i", 0.2433, 0.7545, 0.982], ["H", "2i", 0.332, 0.7264, 0.167], ["H", "2i", 0.4575, 0.3286, 0.3579], ["H", "2i", 0.5177, 0.0529, 0.3451], ["O", "2i", 0.1937, 0.2712, 0.6641], ["N", "2i", 0.0519, 0.2356, 0.0799], ["N", "2i", 0.2374, 0.2561, 0.9637], ["N", "2i", 0.3554, 0.2201, 0.1831], ["N", "2i", 0.3685, 0.74, 0.047], ["N", "2i", 0.5092, 0.208, 0.2834], ["Cl", "2i", 0.2751, 0.7056, 0.419]], "relaxed_in": "r²SCAN+rVV10", "starting_structure": "a measured one from the Crystallography Open Database"}, "ground_state": {"method": "r²SCAN+rVV10", "program": "our DFT code", "energy_above_hull_meV_per_atom": 189, "magnetic_order": "none"}, "notes_on_the_results": {"notes": ["The remaining notes are on the crystal's structure and ground state.", "Its volume ends 5% smaller than in the measured structure from which it began. The calculation leaves out thermal and zero-point expansion."]}, "run_times": {"this_property": ["Our DFT code, r²SCAN+rVV10 single point with Bader charges (34 atoms, 144 k-points): 19 s on 16 vCPUs (AMD EPYC)."]}}